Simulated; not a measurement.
{"formula": "Ta2VRu3", "space_group": "Cmmm", "property": "Mössbauer parameters", "of": {"nucleus": "99Ru"}, "method": {"name": "r²SCAN", "program": "dft", "known_error": "In our tests its isomer shifts missed 11 measured ones by 0.06 mm/s on average, of a range of 1.9."}, "notes": ["The parameters are for atoms at rest. Velocities are for the γ ray of 89.4 keV. The coupling is eQVzz, for the excited level's tabulated quadrupole moment Q of +231 mb (Stone, IAEA, INDC(NDS)-0833, 2021). A site's number counts its element's sites in the structure's order.", "The hyperfine field rests on the calculated magnetic order, leaves out its orbital and dipolar parts, which can be as large, and isn't given as a value. In our tests on two oxides, with parallel spins, it was 0.9 and 2.9 times the measured one.", "The isomer shift is against Ru metal, from the density at the nucleus by a straight line that is fitted to the measured shifts of 11 sites. Four of those are complex ions, which we calculated in salts of our own choice. We haven't compared this nucleus's calculated couplings with measured ones.", "Spin–orbit coupling is left out, which can move the gradients at and beside Ta. In our tests it moved some heavy elements' by next to nothing, and Bi's in Bi₂Se₃ by over half.", "The gradients are those of the magnetic state, whose order, uneven filling of the orbitals or slight distortion can give a site a gradient or an asymmetry that the structure's symmetry forbids.", "The remaining notes are on the crystal's structure and ground state.", "r²SCAN can give a metal moments that are too large, or that the real one lacks, and can choose the wrong order."], "caution": "The crystal's structure or ground state is in some doubt; see the notes after the results.", "structure": {"cell": {"a": 4.405, "b": 13.69, "c": 2.986}, "sites": [["Ta", "4i", 0, 0.3299, 0], ["V", "2a", 0, 0, 0], ["Ru", "2c", 0.5, 0, 0.5], ["Ru", "4j", 0, 0.1496, 0.5]], "relaxed_in": "r²SCAN", "starting_structure": "a calculated one from the Alexandria database"}, "values": {"sites": {"Ru1": {"isomer_shift_mm_per_s": -0.05, "quadrupole_coupling_mm_per_s": 0.33, "Vzz_1e21_V_per_m2": 4.24, "asymmetry": 0.58, "Vzz_axis": "along a", "contact_hyperfine_field_T": null}, "Ru2": {"isomer_shift_mm_per_s": 0.08, "quadrupole_coupling_mm_per_s": -0.13, "Vzz_1e21_V_per_m2": -1.69, "asymmetry": 0.78, "Vzz_axis": "along a", "contact_hyperfine_field_T": null}}, "mean_isomer_shift_mm_per_s": 0.03}, "ground_state": {"method": "r²SCAN", "program": "dft", "energy_above_hull_meV_per_atom": 99, "magnetic_order": "antiferromagnetic", "kind_of_order_is_decided_in_this_method": false}, "notes_on_the_results": {"notes": ["At Ru1 the calculation gives a contact hyperfine field of size 2.3 T.", "At Ru2, a coarser mesh of k-points changes the quadrupole coupling by 0.01 mm/s.", "At Ru2 the calculation gives a contact hyperfine field of size 1.3 T.", "By Löwdin's projections, Ru1's d orbitals hold 7.33 electrons, and dxy + dx²−y² − (dxz + dyz)/2 − dz² is +0.07, with z along the axis of Vzz; Ru2's d orbitals hold 7.35 electrons, and dxy + dx²−y² − (dxz + dyz)/2 − dz² is −0.04, with z along the axis of Vzz. These counts move charge from anions to cations, so they compare only between sites with like neighbours, and to about 0.03 electron. A positive imbalance makes Vzz more positive, but uneven p orbitals, which aren't counted, often outweigh it.", "The remaining notes are on the crystal's structure and ground state.", "The magnetic order is undecided, since the lowest states are too close to rank with confidence."]}, "run_times": {"this_property": ["r²SCAN single point with electric field gradients, 2 runs (12 atoms, spin-polarised): 43 s (504 k-points) and 1.9 min (1,056 k-points) on 16 vCPUs (Intel Xeon).", "r²SCAN single point (12 atoms, 504 k-points, spin-polarised): 49 s on 16 vCPUs (Intel Xeon).", "Together these used 55 vCPU-minutes."]}}